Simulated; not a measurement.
{"property": "core-level binding energies and their shifts (XPS)", "surface": "bare Pt(111)", "species": "What this step leaves on the surface.", "step": "Ligand's decomposition on a metal, on bare Pt(111): first OH is adsorbed alone; and in this step it breaks at its O–H bond", "equation": "OH* → O* + H*", "notation": "A star marks what is bound to the surface.", "molecules": ["H₂O, water"], "structure_from": "r²SCAN+rVV10 in our DFT code relaxed it, after a search with a learned potential. In that functional the step's energy is -0.04 eV, where a negative one is downhill. That doesn't show that the step occurs, and the product may have lower forms.", "series": ["Core levels after a step on several surfaces: first OH is adsorbed alone; and in this step it breaks at its O–H bond, changing the surface"], "slab": "The slab was cut from the bulk crystal, with 4 atomic layers. The lowest 2 are held at the bulk's places. Here its cell has 64 Pt, O and H in all, on 1.07 nm², which makes 0.94 of the added species per nm².", "definition": "A binding energy is the energy that takes one electron out of that atom's core shell, with the other electrons relaxed and the nuclei held, as in the main line of an X-ray photoelectron spectrum (XPS). It counts from the Fermi level. For a shift from a gas, the clean face's work function is added. A shift is this line less the other, so that a positive one is a higher binding energy. Its initial-state part is the change in the depth of the shell's Kohn–Sham level without a hole, and its final-state part is the rest, which is negative where the hole is better screened. Satellites, multiplets and vibrations are left out.", "method": "Plane-wave PAW DFT in VASP 6.6.1, in r²SCAN, RPBE and PBEsol, all on that one structure, with a cutoff of 450 eV, real-space projectors, Gaussian smearing of 0.15 eV, a Γ-centred 3×3 mesh, and the Coulomb kernel cut off across the vacuum. The PAW files are Pt, O and H. Each energy is the difference of two self-consistent total energies, with and without the hole (ΔSCF). The hole is spherical and has no spin, and the rest of the core is frozen. The runs have no spin. The electron goes to the Fermi level. Our own classical correction, for a charge and its mirror image with the calculated dipole, takes out the repulsion of the hole's periodic images. Charges are Bader's, from critic2, and count the hole's own. They're only a rough guide to a shift, since a hole makes its atom's basin swell, and the border between two atoms of one element moves easily. So a species' gain of Bader electrons overstates what the hole draws from the slab, most of all where its atom is bonded to the surface. A bond here is a distance within about 0.4 Å of the sum of two covalent radii.", "scale": "The calculation gives only differences, so each functional is made to match one measured line of each element, which no shift depends on: O 1s at 539.9 eV in H2O gas (as given by Ozaki et al., 2016); Pt 4f7/2 at 71.07 eV from the Fermi level in platinum (as given by NIST Technical Note 1289).", "known_errors": "Our lab check was on faces of metals, clean and with atoms or small molecules. r²SCAN missed 19 measured shifts of the substrate's own top atoms by 0.07 eV on average, or 20% of their mean size (RPBE by 0.06 eV and PBEsol by 0.06 eV), and by 0.1 at most, and had the right sign in 15 of the 15 of 0.2 eV or more. It missed 34 binding energies by 0.20 eV on average, or 0.05% (RPBE by 0.26 eV and PBEsol by 0.27 eV), and by 0.7 at most. In a change of those from one species or surface to another it missed by 0.29 eV, or 23% of the changes' mean size. That met our own marks. On the molecules by which we chose the PAW files, r²SCAN's shifts differed on average from those of all-electron PySCF, whose whole core relaxes, by 0.03 eV for O (2%; 8 molecules; 0.05 eV in the final-state part alone) and 0.03 eV for Pt (2%; 3 molecules; 0.05 eV in the final-state part alone). In tests on Al, Cu or Ru, a line moved by 0.02 eV on average and 0.07 at most with the holes twice as far apart, at the same coverage (6 holes, in PBEsol); by 0.01 eV on average and 0.02 at most with a finer k-mesh (6 holes, in PBEsol); by 0.04 eV on average and 0.14 at most with a cutoff of 600 eV and exact projectors (6 holes, in r²SCAN). At the top of a tall species the holes' distance moved one by 0.11 eV. No thicker slab of a metal was tested. No shift of a surface species from a free molecule was checked against measurements, and such a one also has the error of the face's vacuum level. The lines are for this coverage, and include the field of the species in the other cells. In three PBEsol tests outside metals, a quarter of the coverage moved a line by 0.14 to 0.37 eV, or 14 to 27% of the species' change to the vacuum level. A line also depends on its structure: bonds 0.02 Å shorter moved one molecule's Hf 4f by 0.22 eV.", "doubts_on_the_structure": ["The program warned of the electronic state or energy of the lowest product (unconfirmed nonmagnetic state)."], "substrate": {"about": "Its own lines are of a hole in a supercell of 64 atoms of the bulk crystal, at the slab's calculated lattice. The scales' crystals have lattices of their own, so even a pure metal's line can differ a little from the one that sets its scale.", "binding_energy_eV": {"Pt 4f7/2": {"r²SCAN": 71.06, "RPBE": 71.06, "PBEsol": 71.06}}, "clean_face's_work_function_eV": {"r²SCAN": 5.79, "RPBE": 5.53, "PBEsol": 5.84}, "work_function_with_the_species_in_r²SCAN_eV": 5.78}, "lines": [{"line": "O 1s", "atom": "O1", "which_is": "O, bonded to 3 Pt of the surface", "atoms_like_it_with_itself": 1, "bond_lengths_ang": {"surface Pt": [2.02, 2.03, 2.03]}, "height_over_the_clean_face's_outermost_heavy_atom_ang": 1.1, "binding_energy_eV": {"r²SCAN": 529.9, "RPBE": 530.05, "PBEsol": 530.28}, "shifts": [{"from": "free H2O's O bonded to 2 H", "eV": {"r²SCAN": -4.22, "RPBE": -4.32, "PBEsol": -3.79}, "initial-state_part_in_r²SCAN_eV": 2.64, "final-state_part_in_r²SCAN_eV": -6.86}], "in_r²SCAN": {"bader_charge_without_and_with_the_hole_e": [-0.71, -0.6], "species'_gain_of_bader_electrons_with_the_hole": 0.89, "correction_for_the_hole's_images_already_included_eV": 0.0}}, {"line": "Pt 4f7/2", "atom": "Pt2", "which_is": "surface Pt bonded to 9 Pt, and to O of the species", "atoms_like_it_with_itself": 3, "bond_lengths_ang": {"Pt": "2.71 to 2.97", "species O": [2.03]}, "height_over_the_clean_face's_outermost_heavy_atom_ang": 0.1, "binding_energy_eV": {"r²SCAN": 71.26, "RPBE": 71.2, "PBEsol": 71.2}, "shifts": [{"from": "the substrate's own line", "eV": {"r²SCAN": 0.2, "RPBE": 0.14, "PBEsol": 0.13}, "initial-state_part_in_r²SCAN_eV": 0.06, "final-state_part_in_r²SCAN_eV": 0.14}], "in_r²SCAN": {"bader_charge_without_and_with_the_hole_e": [0.21, 0.21], "correction_for_the_hole's_images_already_included_eV": 0.0}}, {"line": "Pt 4f7/2", "atom": "Pt3", "which_is": "surface Pt bonded to H and 9 Pt", "atoms_like_it_with_itself": 1, "bond_lengths_ang": {"H": [1.54], "Pt": "2.75 to 2.87"}, "height_over_the_clean_face's_outermost_heavy_atom_ang": 0.1, "binding_energy_eV": {"r²SCAN": 71.61, "RPBE": 71.52, "PBEsol": 71.47}, "shifts": [{"from": "the substrate's own line", "eV": {"r²SCAN": 0.55, "RPBE": 0.46, "PBEsol": 0.41}, "initial-state_part_in_r²SCAN_eV": 0.06, "final-state_part_in_r²SCAN_eV": 0.49}], "in_r²SCAN": {"bader_charge_without_and_with_the_hole_e": [-0.06, -0.04], "correction_for_the_hole's_images_already_included_eV": 0.0}}], "agreement_of_the_functionals": {"shifts_whose_sign_they_agree_on": 3, "shifts_whose_sign_they_disagree_on": 0, "their_mean_span": "0.24 eV, or 15% of the shifts' mean size"}, "clean_face's_top_atoms'_binding_energies_in_r²SCAN_eV": ["Pt bonded to 9 Pt, 0.0 Å deep: 70.72", "Pt bonded to 12 Pt, 2.3 Å deep: 71.01"], "structure": {"about": "In Å, with z along the outward normal. The atoms with lines are numbered, and the rest of the species and the slab's nearest atoms follow.", "cell_ang": [[11.102, 0.0, 0.0], [-5.551, 9.615, 0.0], [0.0, 0.0, 19.0]], "atoms": ["O1 0.00 0.00 0.00", "Pt2 -1.49 0.85 -1.08", "Pt3 -2.83 -1.63 -1.03", "H -2.83 -1.63 0.52", "Pt 1.48 0.85 -1.08", "Pt -0.01 -1.72 -1.08", "Pt -2.81 3.22 -1.13", "Pt -2.76 1.58 -3.38", "Pt -4.22 0.81 -1.13", "Pt -4.18 -4.02 -1.13", "Pt -5.57 -1.61 -1.13", "Pt -0.02 3.24 -1.16", "Pt -1.41 -4.05 -1.13", "Pt -2.79 -3.20 -3.40", "Pt -4.16 -0.81 -3.40", "Pt -1.41 -0.81 -3.38", "Pt -0.01 1.59 -3.40", "Pt -8.31 -1.63 -1.16"]}, "run_times": ["the ground state of a slab in VASP, in PBEsol and then RPBE and then r²SCAN (66 atoms): 1,934 s on 16 vCPUs (AMD EPYC).", "a core hole of a slab in VASP, in PBEsol and then RPBE and then r²SCAN, 3 runs (66 atoms): 1,264 to 1,592 s each on 16 vCPUs (Intel Xeon)."]}